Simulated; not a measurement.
{"formula": "Sr2Ti6O13", "space_group": "C2/m", "property": "core-level binding energy in X-ray photoemission", "of": {"line": "Sr 3d5/2"}, "method": {"name": "r²SCAN+U (U = 1.4 eV on Ti) without the valence electrons' spin–orbit coupling, with a core electron taken out of one atom in a supercell of 84 atoms, and the valence electrons relaxed (ΔSCF)", "program": "dft", "known_error": "We have set no line with a U against a measurement. Without one, r²SCAN's own energies in crystals with a gap were usually too high, by up to 1.3 eV for a 1s line and 3.8 for others."}, "notes": ["The spins were started in the crystal's antiferromagnetic order.", "Counted from the valence band's top, an energy tells as much of that top as of the atom's charge, and a spectrum that is counted from the Fermi level would lie higher.", "The energies are the calculation's own, with no measured line to set their scale. In the supercell, the DFT code's search for a lower state of the electrons was off. Satellites, vibrations and surfaces are left out.", "The remaining notes are on the crystal's structure and ground state.", "r²SCAN+U can choose the wrong magnetic order, or give one to a crystal that really has none.", "A U can give moments to a compound with one d electron that really has none, as it does the metal SrVO₃, and VO₂, whose ions really pair."], "structure": {"cell": {"a": 14.824, "b": 3.894, "c": 9.112, "beta": 98.34}, "sites": [["Sr", "4i", 0.4514, 0, 0.2212], ["Ti", "4i", 0.1209, 0, 0.0982], ["Ti", "4i", 0.1644, 0, 0.4436], ["Ti", "4i", 0.2446, 0, 0.7746], ["O", "2a", 0, 0, 0], ["O", "4i", 0.0648, 0, 0.2995], ["O", "4i", 0.1249, 0, 0.6205], ["O", "4i", 0.1656, 0, 0.9152], ["O", "4i", 0.2362, 0, 0.2493], ["O", "4i", 0.3005, 0, 0.5692], ["O", "4i", 0.376, 0, 0.8863]], "relaxed_in": "r²SCAN+U (U = 1.4 eV on Ti)", "starting_structure": "a measured one from the Crystallography Open Database"}, "values": {"binding_energy_from_the_valence_band_top_eV": 134.89, "counted_from": "the valence band's top"}, "ground_state": {"method": "r²SCAN+U", "program": "dft", "energy_above_hull_meV_per_atom": 16, "magnetic_order": "antiferromagnetic"}, "notes_on_the_results": {"notes": ["The same calculation in plain r²SCAN gives 135.25 eV.", "The hole leaves the supercell charged. The DFT code adds 0.36 eV for its periodic images, with the electrons' permittivity of 4.9 to 6.2 that it gives in PBEsol+U."]}, "run_times": {"this_property": ["r²SCAN+U single point (42 atoms, 16 k-points, spin-polarised): 21 s on 16 vCPUs (AMD EPYC).", "PBEsol+U DFPT permittivity and Born charges with their ground state (42 atoms, 75 k-points, 144-point k-mesh for the field's response in a reduced basis, spin-polarised): 20 min on 32 vCPUs (Intel Xeon).", "pydefect, image-charge correction: 2 s on 4 vCPUs (AMD EPYC).", "r²SCAN+U ΔSCF core-level binding energy from a ground state and a core-hole run (84 atoms, 8 k-points, spin-polarised): 6.8 min on 16 vCPUs (AMD EPYC).", "r²SCAN single point, 2 runs (42 atoms, 16 k-points, spin-polarised): 21 to 22 s each on 16 vCPUs (AMD EPYC).", "r²SCAN ΔSCF core-level binding energy from a ground state and a core-hole run (84 atoms, 8 k-points, spin-polarised): 5.7 min on 16 vCPUs (AMD EPYC).", "Together these used 15 vCPU-hours."]}}